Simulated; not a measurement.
{"formula": "CsDyZnTe3", "space_group": "Cmcm", "property": "a lanthanide's 4f levels, the gap with them, and whether a valence holds", "method": {"name": "r²SCAN+U on the 4f shell, starting from the crystal as relaxed in r²SCAN+rVV10", "program": "our DFT code", "settings": {"U": 5, "valence": 3}, "run_in": "r²SCAN+U, with Dy³⁺ and U = 5 eV", "in_general": "The crystal is recalculated, unmoved, with U on the 4f electrons, their spins usually parallel, without spin–orbit coupling or multiplets. Gaps are mostly too narrow: at U = 5 eV, EuO gets 0.3 eV in its measured cell, against 0.9 measured (Steeneken, arXiv:1203.6771), and less if relaxed without U. Trivalent ions' 4f levels lie too low against anions' states (empty ones by 1.5–2.5 eV in four oxides), widening Ce³⁺'s gaps. Our DFT code or VASP gives the states and their weights on the 4f shell, and our own scripts steer the shell to its valence and read the levels from those weights.", "caveats": ["This method tends to put a trivalent ion's 4f levels too low against an anion's states. At U = 5 eV, measured gaps put that error at 1.5 to 2.5 eV for the empty levels of four oxides. Filled levels seem at least as far off, and the error may be different beside other anions.", "The U of 5 eV was chosen here among published values, partly by the measured gaps of the lanthanides' sesquioxides, which may have included this crystal.", "Our PAW files hold the 4f electrons of Dy in the core, as those of a trivalent ion, so its 4f moments and levels are left out unless a method treats that shell by name."]}, "notes": ["Which orbitals are filled was chosen by a search in PBEsol+U, which doesn't prove that no filling is lower."], "values": {"band_gap_with_the_4f_electrons_by_r²SCAN+U_in_eV": 1.56, "position_of_the_highest_filled_4f_level_by_r²SCAN+U_in_eV": -4.9, "position_of_the_lowest_empty_4f_level_by_r²SCAN+U_in_eV": 1.6, "whether_the_4f_shell_keeps_its_valence_in_r²SCAN+U": true}, "structure": {"cell": {"a": 4.376, "b": 16.74, "c": 11.604}, "sites": [["Cs", "4c", 0, 0.2556, 0.25], ["Dy", "4a", 0, 0, 0], ["Zn", "4c", 0, 0.5402, 0.25], ["Te", "4c", 0, 0.9419, 0.25], ["Te", "8f", 0, 0.377, 0.557]], "relaxed_in": "r²SCAN+rVV10", "starting_structure": "a measured one from the Crystallography Open Database"}, "notes_on_the_results": {"notes": ["4f levels: our DFT code calculated the crystal again in r²SCAN+U, with U − J = 5 eV on Dy's 4f electrons, which are in the valence, without spin–orbit coupling and without moving an atom. It started Dy as Dy³⁺, 4f⁹, with all 4f spins parallel.", "The shell keeps that count. Its empty orbitals take 0.05 electrons more, by mixing with the neighbours' states.", "The highest filled 4f level is centred 4.9 eV below the top of the filled states that are less than half 4f, and the lowest empty one 1.6 eV above that top. This method tends to put a trivalent ion's 4f levels too low against an anion's states. At U = 5 eV, measured gaps put that error at 1.5 to 2.5 eV for the empty levels of four oxides. Filled levels seem at least as far off, and the error may be different beside other anions.", "Band gap with the 4f electrons: 1.56 eV, from states that are 0% 4f to states that are 100% 4f.", "The spin moment on Dy is 5.04 μB, and the net spin moment 5.00 μB per formula unit. By Hund's rules the free ion has an orbital moment too, which is left out here, and which adds to the spin, for J = 15/2 and gJ = 10.00 μB."]}, "run_times": {"this_calculation": ["Our DFT code, r²SCAN+U ground state and band edges, after a search of 4f occupations in PBEsol+U (12 atoms, 20 k-points, spin-polarised): 5.3 min on 16 vCPUs (Intel Xeon)."]}}